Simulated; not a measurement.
{"formula": "Ta", "space_group": "P4_2/mnm", "property": "surface energy and work function", "of": {"face": "(1 1 0)", "termination": "2 Ta, with 2 Ta at 0.32 Å and 4 Ta at 0.53 Å beneath it as cut"}, "method": {"name": "r²SCAN on a slab", "program": "dft", "known_error": "In our r²SCAN tests, work functions were 0.2 eV too low on average and up to 0.7 (37 faces of 16 crystals), and five elements' mean surface energies within 21% of measurement; compounds' are untested."}, "notes": ["The surface stress is rough: in our test on one face of a metal, it went from 0.8 to 1.9 N/m with the mesh and the thickness.", "The cut breaks 52.2 Ta–Ta (2.71 to 3.36 Å) bonds per nm², for the two new faces together.", "The slab is bare and stoichiometric. A learned potential (PET-OMat) chose its cut and starting positions, from which r²SCAN relaxed it. A reconstruction may have been missed, and no other thickness was tried.", "The values leave out spin–orbit coupling."], "structure": {"cell": {"a": 10.214, "c": 5.301}, "sites": [["Ta", "2a", 0, 0, 0], ["Ta", "4f", 0.3949, 0.3949, 0], ["Ta", "8i", 0.0675, 0.7392, 0], ["Ta", "8i", 0.1282, 0.4654, 0], ["Ta", "8j", 0.181, 0.181, 0.2508]], "relaxed_in": "r²SCAN", "starting_structure": "a calculated one from the Materials Project", "slab": {"atoms": 60, "thickness_A": 14.4, "surface_cell": {"a": 5.3, "b": 14.44, "gamma": 90.0}}}, "values": {"surface_energy_J_per_m2": 2.77, "work_function_eV": 4.21, "tensile_surface_stress_averaged_over_directions_N_per_m": 3.1, "outer_atoms_move_out_from_slab_middle_A": {"Ta": -0.23}}, "measured": ["Measured on Ta (bcc, Im-3m): mean surface energy 2.9 J/m² (value for 0 K).", "Measured on Ta (Im-3m): mean surface energy 2.5 J/m² (solid at melting point).", "Measured on Ta (bcc, Im-3m): work function 4.8 eV ((110) face).", "Measured on Ta (phase not stated): work function 4.8 eV (single crystal, (110) face, clean surface).", "Measured on Ta (Im-3m): work function 4.74 eV (single crystal, (110) face, recommended from several methods)."], "ground_state": {"method": "r²SCAN", "program": "dft", "energy_above_hull_meV_per_atom": 0, "magnetic_order": "none"}, "run_times": {"this_property": ["The learned potential PET-OMat, first guess at the structure, which DFT may not use (30 atoms): 11 s on 4 vCPUs (AMD EPYC).", "The learned potential PET-OMat, screening and relaxations of candidate slabs, 4 runs: from 43 s (at most 112 atoms, 1 face) to 2.2 min (at most 153 atoms, 3 faces) on 16 vCPUs, summing to 5.4 min.", "r²SCAN relaxation in a fixed cell, 4 runs (60 atoms, cell with vacuum): from 10 min (16 k-points, 7 steps) to 30 min (28 k-points, 6 steps) on 16 vCPUs, summing to 67 min.", "r²SCAN single point, 7 runs: from 53 s (30 atoms, 462 k-points) to 7.5 min (60 atoms, 66 k-points, cell with vacuum) on 16 vCPUs, summing to 23 min.", "Together these used 26 vCPU-hours.", "These runs were for 4 cuts of its faces together."]}}